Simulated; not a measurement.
{"formula": "Hf2ON2", "space_group": "I4/mmm", "property": "infrared spectrum", "method": {"name": "r²SCAN, from the harmonic vibrations at Γ and the Born charges", "program": "dft", "known_error": "In our tests of r²SCAN on 200 measured infrared and Raman lines of 41 crystals, half of the frequencies were within 1.6% and nine in ten within 7%, soft ones worst, but no intensity was compared with a measurement."}, "notes": ["By symmetry, the optical modes are A1g + B1g + 2Eg, seen in Raman spectra alone; and 2A2u + 2Eu, seen in infrared spectra alone.", "The lines are at their harmonic, transverse frequencies. Stability away from Γ wasn't calculated. Intensities are areas, averaged over directions and for a mole of the formula as it's written. A relative one has the largest as 100, and is null where symmetry forbids the line. Brackets give the direction of the field that is absorbed. Only the main shares of the kinetic energy are given. A line with no motion named may still stretch bonds.", "The values leave out spin–orbit coupling.", "The remaining notes are on the crystal's structure and ground state.", "The gap in r²SCAN is typically 20 to 30% too narrow, by our tests."], "structure": {"cell": {"a": 3.991, "c": 10.852}, "sites": [["Hf", "4e", 0, 0, 0.179], ["O", "2a", 0, 0, 0], ["N", "4d", 0, 0.5, 0.25]], "relaxed_in": "r²SCAN", "starting_structure": "a calculated one from the Open Quantum Materials Database"}, "values": {"infrared_active_lines": 4, "strongest_line_cm-1": 441, "its_intensity_km_per_mol": 6322, "total_intensity_km_per_mol": 8395, "highest_polar_longitudinal_frequency_cm-1": 952, "lines": [{"frequency_cm-1": 170, "symmetry": "Eg", "relative_intensity": null, "raman_active": true, "kinetic_energy": "Hf 100%"}, {"frequency_cm-1": 181, "symmetry": "Eu (⊥ c)", "relative_intensity": 0, "raman_active": false, "kinetic_energy": "O 95%"}, {"frequency_cm-1": 263, "symmetry": "A1g", "relative_intensity": null, "raman_active": true, "kinetic_energy": "Hf 100%"}, {"frequency_cm-1": 388, "symmetry": "B1g", "relative_intensity": null, "raman_active": true, "kinetic_energy": "N 100%"}, {"frequency_cm-1": 441, "symmetry": "Eu (⊥ c)", "relative_intensity": 100, "raman_active": false, "kinetic_energy": "N 90%"}, {"frequency_cm-1": 518, "symmetry": "A2u (∥ c)", "relative_intensity": 9, "raman_active": false, "kinetic_energy": "N 90%"}, {"frequency_cm-1": 670, "symmetry": "Eg", "relative_intensity": null, "raman_active": true, "kinetic_energy": "N 100%"}, {"frequency_cm-1": 800, "symmetry": "A2u (∥ c)", "relative_intensity": 24, "raman_active": false, "kinetic_energy": "O 94%", "motion": "stretches Hf–O"}]}, "ground_state": {"method": "r²SCAN", "program": "dft", "energy_above_hull_meV_per_atom": 46, "magnetic_order": "none"}, "notes_on_the_results": {"notes": ["The Born charges, as means over directions and each element's atoms, are 4.57 for Hf, −2.23 for O and −3.46 for N.", "The remaining notes are on the crystal's structure and ground state.", "The crystal's relaxation began in space group C2/m with 5 atoms in the primitive cell, and ended within 0.03 Å of the higher symmetry of space group I4/mmm.", "The crystal lies 46 meV per atom above another structure of this formula, one from the Materials Project in space group P1."]}, "run_times": {"this_property": ["r²SCAN DFPT Γ-point phonons, permittivity and Born charges with their ground state (5 atoms, 200 k-points, 480-point k-mesh for the field's response in a reduced basis): 9.6 min on 4 vCPUs (AMD EPYC)."]}}